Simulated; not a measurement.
{"formula": "Zr3O3N2", "space_group": "Cm", "property": "Bader charges", "method": {"name": "r²SCAN, with Bader's analysis of the density", "program": "our DFT code", "known_error": "In our tests on over 100 crystals, our DFT code's and VASP's mean charges of an element differed by 0.01 e in the median, and by about 0.3 e at most, in perchlorates, where our DFT code's match a calculation with all the electrons."}, "notes": ["Sites are numbered by element in the order of the structure's list, and are given only where an element's atoms differ by 0.05 e or more.", "A Bader charge is not an oxidation state: in a salt it's usually smaller, and in an alloy it also counts how the atoms share the space.", "Our own script averages the atoms' charges, and gives any maximum of the density on a bond between two like atoms of a non-metal or metalloid to those atoms.", "The remaining notes are on the crystal's structure and ground state.", "The gap in r²SCAN is typically 20 to 30% too narrow, by our tests."], "values": {"mean_charges_e": {"Zr": 2.54, "O": -1.37, "N": -1.75}, "charges_of_unlike_sites_e": {"Zr1": 2.57, "Zr2": 2.49, "Zr3": 2.58, "Zr4": 2.51, "Zr5": 2.51, "Zr6": 2.55, "O1": -1.39, "O2": -1.4, "O3": -1.36, "O4": -1.35, "O5": -1.36, "O6": -1.36}, "mean_basin_volumes_Å3": {"Zr": 10.9, "O": 16.3, "N": 16.4}}, "structure": {"cell": {"a": 10.598, "b": 4.053, "c": 10.655, "beta": 90.39}, "sites": [["Zr", "2a", 0, 0, 0], ["Zr", "2a", 0.0025, 0, 0.3707], ["Zr", "2a", 0.0472, 0, 0.6823], ["Zr", "2a", 0.665, 0, 0.1903], ["Zr", "2a", 0.7147, 0, 0.4939], ["Zr", "2a", 0.7172, 0, 0.8711], ["O", "2a", 0.5504, 0, 0.0058], ["O", "2a", 0.6103, 0, 0.6866], ["O", "2a", 0.8093, 0, 0.0461], ["O", "2a", 0.8124, 0, 0.3188], ["O", "2a", 0.8975, 0, 0.8156], ["O", "2a", 0.9018, 0, 0.5502], ["N", "2a", 0.0934, 0, 0.1784], ["N", "2a", 0.153, 0, 0.8607], ["N", "2a", 0.1578, 0, 0.5159], ["N", "2a", 0.5596, 0, 0.3595]], "relaxed_in": "r²SCAN", "starting_structure": "a calculated one from the Materials Project"}, "ground_state": {"method": "r²SCAN", "program": "our DFT code", "energy_above_hull_meV_per_atom": 3, "magnetic_order": "none"}, "run_times": {"this_property": ["Our DFT code, r²SCAN single point with Bader charges (16 atoms, 160 k-points): 13 s on 16 vCPUs (AMD EPYC)."]}}